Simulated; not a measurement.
{"formula": "Pb3AlF9·H2O", "space_group": "P-1", "property": "large polarons", "method": {"name": "r²SCAN, by Fröhlich's model and Feynman's solution of it, from the band masses, the Born charges and the vibrations at Γ", "program": "dft", "known_error": "In our tests on six simple semiconductors and halides, the electrons' coupling lay within 20% of the value that follows from measurements in five (listed by Devreese, arXiv:cond-mat/0004497) and was half of it in CuCl (whose measured phonon we took from memory), and holes, edges of d or f bands and compounds of Pb, Bi or Po weren't tested."}, "notes": ["Spin–orbit coupling is left out. Where an edge is made of the levels of Pb, other than s levels, it can change that carrier's mass severalfold, and the other values change with the mass.", "Masses are in electron masses, at the polar phonons' energy from each band edge, and α is the Fröhlich coupling. The model leaves out short-range forces, which can trap a carrier whatever its α.", "Here k is in the reciprocal vectors of the cell that is given.", "The remaining notes are on the crystal's structure and ground state.", "The gap of a halide in r²SCAN is typically 25 to 35% too narrow, by our tests.", "With spin–orbit coupling a gap in r²SCAN is usually too narrow, so it needn't be nearer the real one than the gap without."], "caution": "Some of these results are doubtful; see the notes after them.", "values": {"electron_frohlich_coupling": 7.1, "electron_polaron_binding_meV": null, "electron_polaron_mass_m_e": null, "hole_frohlich_coupling": 24.8, "hole_polaron_binding_meV": null, "hole_polaron_mass_m_e": null, "mean_longitudinal_polar_phonon_meV": 38}, "structure": {"cell": {"a": 5.645, "b": 5.87, "c": 12.663, "alpha": 99.12, "beta": 93.82, "gamma": 90.72}, "sites": [["Pb", "2i", 0.1884, 0.3775, 0.1343], ["Pb", "2i", 0.2301, 0.989, 0.3834], ["Pb", "2i", 0.2533, 0.5557, 0.6192], ["Al", "2i", 0.3011, 0.1218, 0.8074], ["O", "2i", 0.1605, 0.7207, 0.0174], ["H", "2i", 0.1, 0.8395, 0.0717], ["H", "2i", 0.3287, 0.7603, 0.0144], ["F", "2i", -0.0036, 0.2595, 0.51], ["F", "2i", 0.0256, 0.9842, 0.8336], ["F", "2i", 0.1292, 0.3775, 0.7919], ["F", "2i", 0.1617, 0.369, 0.3278], ["F", "2i", 0.231, 0.0185, 0.664], ["F", "2i", 0.3687, 0.2184, 0.9474], ["F", "2i", 0.4422, 0.7234, 0.2283], ["F", "2i", 0.4654, 0.8616, 0.8076], ["F", "2i", 0.4956, 0.2506, 0.5033]], "relaxed_in": "r²SCAN", "starting_structure": "a measured one from the Crystallography Open Database"}, "ground_state": {"method": "r²SCAN", "program": "dft", "energy_above_hull_meV_per_atom": 0, "magnetic_order": "none"}, "notes_on_the_results": {"notes": ["ε∞ is 2.91 and ε₀ is 26.2, and 1/ε∞ − 1/ε₀, as a mean over directions, is 0.304. The longitudinal polar modes that screen most lie between 20 and 78 meV. One mean stands for them only roughly.", "Electrons, at the zone-boundary point k = (0, 0, 0.5): the conductivity mass is 1.2, and α uses ⟨√m⟩² = 1.4. Summed over the polar modes, α is 7.10, and with a mean phonon of 38 meV the length √(ħ/2mω) is 8.5 Å. The polaron is bound by 315 meV, and its mass is 35. With the band's anisotropy, the coupling is taken to add to the polaron's mass as α = 7.87 would in a round band. By direction and band, the masses run from about 0.86 to 4.7 or more, so one mass stands for them only roughly. The polaron's binding and mass count as no value, since so strongly coupled a carrier may well trap itself and hop, which a large polaron's model doesn't describe. Another valley at the zone-boundary point k = (0.5, −0.5, 0), 0.07 eV further from the gap, is left out.", "Holes, at the zone-boundary point k = (0.5, 0.5, −0.5): the conductivity mass is 12, and α uses ⟨√m⟩² = 17. Summed over the polar modes, α is 24.82, and with a mean phonon of 38 meV the length √(ħ/2mω) is 2.4 Å. The polaron is bound by 2600 meV, and its mass is 240000. With the band's anisotropy, the coupling is taken to add to the polaron's mass as α = 32.28 would in a round band. By direction and band, the masses run from about 5.1 to 63 or more, so one mass stands for them only roughly. The polaron's binding and mass count as no value, since so strongly coupled a carrier may well trap itself and hop, which a large polaron's model doesn't describe."]}, "run_times": {"this_property": ["r²SCAN DFPT Γ-point phonons, permittivity and Born charges with their ground state (32 atoms, 24 k-points, further k-points of its own for the field's response): 93 s on 16 vCPUs (Intel Xeon).", "r²SCAN single point with band energies, 5 runs (32 atoms, 24 k-points): from 5 s (bands at 7 k-points) to 43 s (bands at 189 k-points) on 16 vCPUs, summing to 1.9 min.", "Together these used 56 vCPU-minutes."]}}